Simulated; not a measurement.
{"material": "Cu(111) on IrO₂(100) (rutile structure)", "family": "metal films on metallic oxides", "design": {"metal": "Cu(111)", "substrate": "IrO2(100)"}, "interface": "Cu(111) on IrO₂(100) (rutile structure)", "metal_structure": "fcc", "model": "A clean film on a clean face, at 0 K. It is strained to a common cell with at least six of its atoms to a layer, and never to a smaller one or a multiple of that, even where the two lattices match, so it usually meets the face at many different sites. The work of adhesion is the work to part them, or twice the metal's surface energy if that is less. The contact angle follows from it by the Young–Dupré equation.", "method": "r²SCAN+rVV10 with PAW at 450 eV, in the DFT code. The learned potential PET-MAD searched for the face's reconstruction and the film's placing, and DFT relaxed the lowest that it found, with the ceramic's lower half held and the film's outer layers rigid. There is no dipole correction. Each material's crystal and surface energy, and an insulator's band edges, were calculated once beforehand, and aren't among this design's timed runs.", "check_against_measurements": {"summary": "No measurement of wetting was found for these crystals, so the values are unchecked. On insulating oxides and halides, the same method's changes were 0.73 J/m² off, against 0.84 for predicting none.", "properties": {}}, "known_limit": "There is no Hubbard U, and no spin unless the metal is a magnet, so the oxide's metal ions at the cut face may be poorly described.", "work_of_adhesion_J_per_m2": 2.54, "work_to_part_J_per_m2": 2.54, "work_to_part_before_sides_relax_J_per_m2": 3.15, "work_to_part_by_PET_MAD_J_per_m2": 1.8, "given_back_as_sides_relax_J_per_m2": {"film": 0.16, "ceramic": 0.45}, "contact_angle_degrees": 68, "metal_surface_energy_J_per_m2": 1.85, "ceramic_surface_energy_mean_of_both_faces_J_per_m2": 2.69, "first_layer_above_highest_ceramic_atom_angstrom": 1.49, "first_layer_to_nearest_ceramic_atom": {"Cu–O": {"least_angstrom": 1.94, "mean_angstrom": 2.13, "film_atoms": 10, "film_atoms_near_the_least": 8, "near_means_within_angstrom": 0.35}, "Cu–Ir": {"least_angstrom": 2.48, "mean_angstrom": 2.83, "film_atoms": 10, "film_atoms_near_the_least": 5, "near_means_within_angstrom": 0.35}}, "in_the_top_angstrom_of_a_cell_of_the_bare_face": "1 O and 1 Ir", "area_angstrom2": 56.5, "film_principal_strains": [0.0257, 0.0037], "angle_as_laid_between_film_shortest_in_plane_bond_and_face_shortest_repeat_degrees": 0.0, "k_mesh": [6, 2, 1], "crystals": ["IrO₂ is indexed in P42/mnm, with a = 4.473 Å, c = 3.159 Å, as DFT relaxed it. It started from the Crystallography Open Database's entry 2101854, which PET-MAD relaxed first."], "structure_relaxed_by_PET_MAD": {"cell_angstrom": [[-4.473, 0.0, 0.0], [0.0, -12.636, 0.0], [0.0, 0.0, 27.117]], "elements": ["O", "O", "O", "O", "Ir", "Ir", "Ir", "Ir", "O", "O", "O", "O", "O", "O", "O", "O", "Ir", "Ir", "Ir", "Ir", "O", "O", "O", "O", "O", "O", "O", "O", "Ir", "Ir", "Ir", "Ir", "O", "O", "O", "O", "O", "O", "O", "O", "Ir", "Ir", "Ir", "Ir", "O", "O", "O", "O", "Cu", "Cu", "Cu", "Cu", "Cu", "Cu", "Cu", "Cu", "Cu", "Cu", "Cu", "Cu", "Cu", "Cu", "Cu", "Cu", "Cu", "Cu", "Cu", "Cu", "Cu", "Cu", "Cu", "Cu", "Cu", "Cu", "Cu", "Cu", "Cu", "Cu", "Cu", "Cu", "Cu", "Cu", "Cu", "Cu", "Cu", "Cu", "Cu", "Cu"], "positions_angstrom": [[-2.95, -9.48, 5.5], [-2.95, -6.321, 5.5], [-2.95, -3.162, 5.5], [-2.95, -0.003, 5.5], [-2.269, -7.901, 6.424], [-2.269, -4.742, 6.424], [-2.269, -1.583, 6.424], [-2.269, -11.06, 6.424], [-1.324, -9.48, 7.242], [-1.324, -6.321, 7.242], [-1.324, -3.162, 7.242], [-1.324, -0.002, 7.242], [-3.548, -7.899, 7.863], [-3.548, -4.739, 7.863], [-3.548, -1.58, 7.863], [-3.548, -11.058, 7.863], [-4.473, -9.478, 8.658], [-4.473, -6.319, 8.658], [-4.473, -3.16, 8.658], [-4.473, -0.0, 8.658], [-0.856, -7.898, 9.526], [-0.856, -4.739, 9.526], [-0.856, -1.58, 9.526], [-0.856, -11.057, 9.526], [-3.128, -9.478, 10.084], [-3.124, -6.318, 10.09], [-3.12, -3.16, 10.094], [-3.124, -0.001, 10.09], [-2.231, -7.901, 10.936], [-2.213, -4.739, 10.94], [-2.213, -1.576, 10.94], [-2.231, -11.053, 10.936], [-1.299, -9.478, 11.689], [-1.299, -6.32, 11.707], [-1.302, -3.158, 11.741], [-1.299, 0.002, 11.708], [-3.539, -7.919, 12.4], [-3.486, -4.751, 12.411], [-3.486, -1.569, 12.411], [-3.539, -11.04, 12.4], [-0.026, -9.479, 13.209], [0.036, -6.334, 13.18], [0.079, -3.16, 13.177], [0.036, 0.014, 13.182], [-1.098, -7.852, 13.909], [-0.933, -4.73, 13.994], [-0.935, -1.591, 13.993], [-1.1, -11.106, 13.909], [-6.961, -9.483, 15.435], [-4.593, -8.23, 15.551], [-6.936, -11.965, 15.218], [-4.595, -10.736, 15.551], [-6.836, -14.528, 15.318], [-4.492, -13.292, 15.592], [-6.834, -17.074, 15.321], [-4.429, -15.801, 15.664], [-6.934, -19.635, 15.221], [-4.491, -18.311, 15.591], [-3.825, -9.483, 17.535], [-6.074, -8.217, 17.51], [-3.795, -12.003, 17.52], [-6.074, -10.749, 17.511], [-3.777, -14.524, 17.575], [-6.063, -13.263, 17.484], [-3.777, -17.079, 17.575], [-6.063, -15.8, 17.491], [-3.795, -19.6, 17.52], [-6.063, -18.339, 17.484], [-5.279, -9.48, 19.561], [-3.043, -8.217, 19.561], [-5.279, -12.008, 19.561], [-3.043, -10.744, 19.561], [-5.279, -14.535, 19.561], [-3.043, -13.271, 19.561], [-5.279, -17.062, 19.561], [-3.043, -15.799, 19.561], [-5.279, -19.59, 19.561], [-3.043, -18.326, 19.561], [-6.77, -9.48, 21.617], [-4.534, -8.217, 21.617], [-6.77, -12.008, 21.617], [-4.534, -10.744, 21.617], [-6.77, -14.535, 21.617], [-4.534, -13.271, 21.617], [-6.77, -17.062, 21.617], [-4.534, -15.799, 21.617], [-6.77, -19.59, 21.617], [-4.534, -18.326, 21.617]]}, "structure_relaxed_by_DFT": {"cell_angstrom": [[-4.473, 0.0, 0.0], [0.0, -12.636, 0.0], [0.0, 0.0, 27.117]], "elements": ["O", "O", "O", "O", "Ir", "Ir", "Ir", "Ir", "O", "O", "O", "O", "O", "O", "O", "O", "Ir", "Ir", "Ir", "Ir", "O", "O", "O", "O", "O", "O", "O", "O", "Ir", "Ir", "Ir", "Ir", "O", "O", "O", "O", "O", "O", "O", "O", "Ir", "Ir", "Ir", "Ir", "O", "O", "O", "O", "Cu", "Cu", "Cu", "Cu", "Cu", "Cu", "Cu", "Cu", "Cu", "Cu", "Cu", "Cu", "Cu", "Cu", "Cu", "Cu", "Cu", "Cu", "Cu", "Cu", "Cu", "Cu", "Cu", "Cu", "Cu", "Cu", "Cu", "Cu", "Cu", "Cu", "Cu", "Cu", "Cu", "Cu", "Cu", "Cu", "Cu", "Cu", "Cu", "Cu"], "positions_angstrom": [[-2.95, -9.48, 5.5], [-2.95, -6.321, 5.5], [-2.95, -3.162, 5.5], [-2.95, -0.003, 5.5], [-2.269, -7.901, 6.424], [-2.269, -4.742, 6.424], [-2.269, -1.583, 6.424], [-2.269, -11.06, 6.424], [-1.324, -9.48, 7.242], [-1.324, -6.321, 7.242], [-1.324, -3.162, 7.242], [-1.324, -0.002, 7.242], [-3.548, -7.899, 7.863], [-3.548, -4.739, 7.863], [-3.548, -1.58, 7.863], [-3.548, -11.058, 7.863], [-4.473, -9.478, 8.658], [-4.473, -6.319, 8.658], [-4.473, -3.16, 8.658], [-4.473, -0.0, 8.658], [-0.856, -7.898, 9.526], [-0.856, -4.739, 9.526], [-0.856, -1.58, 9.526], [-0.856, -11.057, 9.526], [-3.116, -9.479, 10.081], [-3.116, -6.316, 10.09], [-3.114, -3.16, 10.099], [-3.116, -0.005, 10.09], [-2.23, -7.902, 10.922], [-2.212, -4.742, 10.929], [-2.213, -1.58, 10.929], [-2.23, -11.055, 10.922], [-1.301, -9.479, 11.672], [-1.294, -6.325, 11.685], [-1.292, -3.161, 11.717], [-1.294, 0.003, 11.686], [-3.514, -7.92, 12.382], [-3.468, -4.753, 12.4], [-3.468, -1.57, 12.4], [-3.514, -11.039, 12.382], [0.003, -9.48, 13.167], [0.05, -6.342, 13.146], [0.089, -3.162, 13.152], [0.05, 0.019, 13.146], [-1.082, -7.873, 13.868], [-0.921, -4.746, 13.942], [-0.922, -1.578, 13.943], [-1.083, -11.086, 13.869], [-6.949, -9.48, 15.379], [-4.582, -8.208, 15.513], [-6.885, -11.983, 15.248], [-4.582, -10.752, 15.513], [-6.784, -14.53, 15.322], [-4.479, -13.301, 15.561], [-6.784, -17.068, 15.32], [-4.4, -15.799, 15.632], [-6.884, -19.615, 15.249], [-4.478, -18.297, 15.561], [-3.817, -9.481, 17.479], [-6.066, -8.218, 17.454], [-3.782, -12.003, 17.476], [-6.066, -10.745, 17.454], [-3.765, -14.523, 17.536], [-6.054, -13.259, 17.434], [-3.765, -17.076, 17.536], [-6.047, -15.8, 17.44], [-3.782, -19.596, 17.477], [-6.054, -18.341, 17.433], [-5.274, -9.482, 19.503], [-3.038, -8.218, 19.503], [-5.274, -12.009, 19.503], [-3.038, -10.745, 19.503], [-5.274, -14.536, 19.503], [-3.038, -13.272, 19.503], [-5.274, -17.063, 19.503], [-3.038, -15.8, 19.503], [-5.274, -19.591, 19.503], [-3.038, -18.327, 19.503], [-6.765, -9.482, 21.559], [-4.529, -8.218, 21.559], [-6.765, -12.009, 21.559], [-4.529, -10.745, 21.559], [-6.765, -14.536, 21.559], [-4.529, -13.272, 21.559], [-6.765, -17.063, 21.559], [-4.529, -15.8, 21.559], [-6.765, -19.591, 21.559], [-4.529, -18.327, 21.559]]}, "run_times": ["search of a film's placings with PET-MAD (88 atoms): 59 s on 16 vCPUs (Intel Xeon).", "r²SCAN+rVV10 relaxation of a slab, 5 runs (40 to 88 atoms): 31 to 153 s each on 16 vCPUs (AMD EPYC, Intel Xeon)."]}